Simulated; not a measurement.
{"formula": "Sr5Si2P", "space_group": "I4/mcm", "property": "Bader charges", "method": {"name": "r²SCAN, with Bader's analysis of the density", "program": "our DFT code", "known_error": "In our tests on over 100 crystals, our DFT code's and VASP's mean charges of an element differed by 0.01 e in the median, and by about 0.3 e at most, in perchlorates, where our DFT code's match a calculation with all the electrons."}, "notes": ["A Bader charge is not an oxidation state: in a salt it's usually smaller, and in an alloy it also counts how the atoms share the space.", "Our own script averages the atoms' charges, and gives any maximum of the density on a bond between two like atoms of a non-metal or metalloid to those atoms.", "Electrons between the atoms, as in an electride, count as an atom's unless the density has a maximum there."], "caution": "The crystal's structure or ground state is in some doubt; see the notes after the results.", "values": {"mean_charges_e": {"Sr": 1.26, "Si": -1.89, "P": -2.17}, "mean_basin_volumes_Å3": {"Sr": 22.7, "Si": 39.6, "P": 47.6}, "electrons_outside_the_atoms_per_formula_unit": 0.34}, "structure": {"cell": {"a": 8.074, "c": 15.182}, "sites": [["Sr", "4c", 0, 0, 0], ["Sr", "16l", 0.1756, 0.6756, 0.1447], ["Si", "8h", 0.3909, 0.8909, 0], ["P", "4a", 0, 0, 0.25]], "relaxed_in": "r²SCAN", "starting_structure": "a calculated one, made by putting other elements into a structure from the Materials Project or the Crystallography Open Database and relaxing it with the learned potential PET-OMat"}, "ground_state": {"method": "r²SCAN", "program": "our DFT code", "energy_above_hull_meV_per_atom": 31, "magnetic_order": "ferromagnetic", "kind_of_order_is_decided_in_this_method": false}, "notes_on_the_results": {"notes": ["The density has maxima away from the nuclei, whose 0.34 electrons per formula unit belong to no atom.", "The basins leave out 3% of the cell, where the density is under 0.001 electrons per bohr³ or belongs to no atom.", "The remaining notes are on the crystal's structure and ground state.", "The magnetic order is undecided, since a rougher run with opposed spins, which are slight within the atomic spheres, ended near or below parallel spins and wasn't followed up. DFT often gives a metal weak moments that the real one lacks, so this one's may not be real."]}, "run_times": {"this_property": ["Our DFT code, r²SCAN single point with Bader charges (16 atoms, 200 k-points, spin-polarised): 35 s on 16 vCPUs (AMD EPYC)."]}}